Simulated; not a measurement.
{"material": "amorphous As₁₁Se₆₁Te₂₈", "family": "selector and phase-change alloys", "design": {"base": "Se", "second": "Te", "second_percent": 28, "third": "As", "third_percent": 11, "fourth": null, "fourth_percent": 0}, "nominal_atomic_percent": {"As": 11.0, "Se": 61.0, "Te": 28.0}, "method": "One cell of this glass. A learned potential (a NEP) made a melt of about 99 atoms at 1400 K. The DFT code then cooled it on r²SCAN+rVV10's own forces, from 1200 to 300 K at 14 K/ps under 0.3 GPa, at Γ, with large-core PAW datasets, a cutoff of 300 eV, a smearing of 0.15 eV, steps of 10 fs and a loose convergence of the electrons. It then relaxed the atoms and the volume at 0 K, with its usual datasets. One cell's values scatter about the glass's. The load was chosen to bring six trial glasses near their measured densities when a learned potential cooled them. So fast a quench leaves more disorder than a real glass has, and the composition may really crystallise or unmix. The DFT code calculated the cells in r²SCAN+rVV10 at Γ, without spin. A cell counts as relaxed if no force is over 0.15 eV/Å. A learned potential proposes how the ions follow a strain or a field, and directions in which it slides are pinned. That can leave one cell's modulus a fifth too high. The moduli are Voigt's averages, an upper bound. Neighbours are counted within 0.4 Å of the sum of their covalent radii but not across four-membered rings, and their means are over the atoms. The mean bond length averages each kind of bond's median. The formation energy is from the elements' crystals, in the same build and at the same cutoff but on their own k-meshes, with no correction. The electrons' responses are plain r²SCAN's. ε∞ and the Born charges are by perturbation theory, on a shifted 2×2×2 mesh. The spectrum is the DFT code's, of independent electrons on a 2×2×2 mesh, with the empty bands raised by HSE06's shift. Tauc's line is fitted where α is 100,000 to 400,000 per cm. The index is at 1550 nm, from that spectrum alone. The index leaves out the defects' absorption, below the Tauc gap or under 0.25 eV in r²SCAN. From that cut up to the foot of the range of Tauc's fit, or to 0.2 eV above the cut if that is higher, ε₂ is capped by a curve of Tauc's form, (1 − cut/E)², which is scaled to meet the spectrum there, so that ε₂ falls to zero with no step. That shape is a choice. The cut, and the share of ε₂ that the cap keeps, are the whole glass's. A nearly gapless cell's index can be a fifth from the others'. In plain r²SCAN this cell's gap is 1.09 eV at Γ, but 0.87 eV on the spectrum's mesh, so a gap at Γ overstates its band gap.", "check_against_measurements": "None of these values has been checked against measurements.", "atoms_in_the_cell": {"As": 12, "Se": 62, "Te": 28}, "density_g_per_cm3": 4.709, "youngs_modulus_gpa": null, "mean_coordination": 2.118, "mean_bond_length_angstrom": 2.496, "formation_energy_ev_per_atom": 0.054, "static_dielectric_constant": 13.725, "refractive_index": 3.129, "tauc_gap_ev": 1.14, "bulk_modulus_gpa": null, "shear_modulus_gpa": null, "electronic_dielectric_constant": 9.61, "hse06_gap_between_levels_at_gamma_ev": 1.546, "failures": [], "structure_relaxed_by_dft": {"cubic_cell_side_angstrom": 14.893, "positions_angstrom": {"As": [[12.33, 4.722, 10.763], [7.431, 6.757, 13.189], [7.634, 1.354, 14.102], [0.084, 0.922, 10.631], [4.194, 12.621, 12.918], [5.213, 1.704, 3.922], [10.517, 5.229, 14.564], [12.377, 12.028, 1.897], [8.417, 3.11, 1.783], [1.164, 6.781, 6.363], [3.902, 8.949, 12.802], [14.557, 2.626, 12.434]], "Se": [[1.501, 8.301, 8.221], [10.311, 13.268, 1.784], [12.266, 10.269, 0.201], [2.462, 10.852, 12.958], [8.086, 3.433, 4.111], [2.747, 11.762, 8.527], [5.923, 9.805, 13.912], [10.429, 3.977, 7.978], [0.087, 6.83, 12.495], [5.426, 6.727, 6.723], [9.204, 10.765, 14.614], [6.928, 7.965, 11.077], [14.604, 9.889, 0.495], [12.983, 14.517, 10.912], [2.843, 14.135, 11.65], [7.152, 4.494, 12.247], [13.984, 9.851, 6.91], [10.43, 8.46, 2.583], [12.242, 6.382, 1.055], [6.616, 10.341, 5.601], [13.969, 7.837, 5.637], [4.655, 9.157, 2.725], [13.708, 2.06, 8.912], [0.88, 1.524, 14.188], [9.132, 12.121, 3.375], [7.469, 14.632, 1.055], [2.87, 11.803, 3.959], [1.101, 5.575, 10.764], [14.377, 3.04, 2.066], [11.864, 10.197, 11.861], [2.828, 1.527, 3.488], [8.896, 13.05, 12.342], [8.411, 11.229, 6.824], [5.326, 0.139, 1.947], [12.311, 14.418, 7.024], [12.951, 1.23, 5.54], [8.557, 5.474, 1.063], [11.778, 12.632, 5.578], [13.4, 13.888, 0.754], [14.555, 8.89, 2.668], [1.384, 2.638, 6.175], [13.687, 4.051, 4.019], [2.702, 6.909, 9.698], [2.768, 7.848, 14.648], [10.154, 5.33, 9.935], [9.822, 7.047, 13.062], [10.842, 2.668, 1.692], [10.959, 3.12, 11.916], [5.854, 0.693, 12.668], [12.653, 6.84, 11.926], [12.468, 1.832, 13.275], [3.256, 3.899, 13.052], [10.669, 1.964, 5.367], [0.137, 3.723, 7.955], [4.866, 12.784, 9.166], [5.415, 3.929, 3.047], [2.618, 7.688, 4.673], [5.484, 11.636, 11.073], [9.624, 0.187, 13.31], [9.626, 13.221, 10.14], [8.339, 13.572, 6.643], [5.902, 7.381, 1.998]], "Te": [[2.96, 3.73, 2.015], [10.169, 7.766, 6.542], [14.093, 11.687, 5.143], [8.353, 10.036, 10.532], [4.032, 13.616, 5.391], [3.699, 3.469, 6.739], [13.808, 12.641, 9.369], [10.824, 9.389, 9.619], [8.408, 9.984, 1.854], [2.215, 12.805, 1.693], [0.976, 13.987, 13.439], [4.959, 9.186, 7.163], [6.783, 5.662, 8.722], [4.422, 5.99, 0.14], [0.139, 14.409, 2.631], [12.004, 5.695, 6.821], [7.745, 14.551, 8.915], [8.981, 7.104, 4.183], [4.958, 1.595, 8.376], [7.199, 3.102, 7.738], [14.276, 5.061, 0.324], [11.006, 4.023, 3.892], [2.088, 13.883, 7.304], [1.169, 6.763, 2.751], [4.906, 4.643, 11.114], [4.443, 2.048, 14.476], [14.258, 10.623, 11.195], [5.263, 11.124, 1.066]]}}, "notes_on_the_results": {"why_null": "Values of youngs_modulus_gpa, bulk_modulus_gpa and shear_modulus_gpa that aren't known to be sound are left out."}, "run_times": ["melt and quench on a learned NEP in LAMMPS, and an anneal on PET-MAD-S 1.6, of which only 4 hot melts are used here, 6 runs (96 to 102 atoms): 799 to 2,026 s each on 4 vCPUs (AMD EPYC, Intel Xeon).", "r²SCAN+rVV10 dynamics in the DFT code, for one of a quench's four stages, 16 runs (96 to 102 atoms): 168 to 254 s each on one H100.", "r²SCAN+rVV10 relaxation, 4 runs (96 to 102 atoms): 221 to 1,079 s each on 8 vCPUs (Intel Xeon).", "r²SCAN optical spectrum and HSE06 levels in the DFT code, 4 runs (96 to 102 atoms): 301 to 347 s each on 16 vCPUs (Intel Xeon).", "r²SCAN+rVV10 elastic constants in the DFT code, with the ions' moves proposed by the learned potential PET-MAD-S 1.6, 4 runs (96 to 102 atoms): 276 to 487 s each on 16 vCPUs (AMD EPYC, Intel Xeon).", "r²SCAN response to a field in the DFT code, 4 runs (96 to 102 atoms): 23 to 30 s each on one H100.", "r²SCAN+rVV10 force constants in the DFT code, along moves proposed by the learned potential PET-MAD-S 1.6, 4 runs (96 to 102 atoms): 146 to 221 s each on 16 vCPUs (AMD EPYC)."]}